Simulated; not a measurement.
{"material": "amorphous SiO₂/largely crystalline HfO₂ with an oxide layer of 50% Gd and 50% P", "family": "dipole layers between amorphous silica and largely crystalline hafnia", "design": {"dopant": "P", "codopant": "Gd", "share": 50}, "added_cations_1e14_per_cm2": {"Gd": 3.63, "P": 3.63}, "method": "Learned potentials made this structure. NEP89 quenched the two films, and PET-MAD relaxed them, and then, with every mass set to 25 u, melted the middle of the stack at 5000 K, held it at 3200 K for 4.5 ps, cooled it to 1400 K in 9 ps and then to 100 K, and relaxed it. r²SCAN in VASP at 420 eV (PAW, Γ point, dipole correction) then relaxed it for up to 12 steps, towards 0.12 eV/Å. Atoms tagged 0 stayed where the potentials put them, and those tagged 2 moved as one body. A threshold shift is the vacuum step of a blank, which is the same stack with a layer of HfO₂, less this stack's. The learned potential is poor for open 4f shells, so it melted Y in place of Gd, and only the DFT relaxation tells the two apart. There Gd is trivalent, with its 4f electrons held in the core, so their levels are left out of the gap. In trials with P alone, no chain of bonds joined the silica to the hafnia in 3 of 16 cells. The shift of such a cell is that of two separate faces with the oxide between them, and not of a bonded gate stack. Our DFT code has no PAW file of Eu, Gd or Yb with 4f in the core, so VASP calculated these cells. The undoped ones are our DFT code's.", "check_against_measurements": "This method missed its check: for six elements, differences between mean shifts were 0.32 V off, where 0.25 was allowed and predicting no change gives 0.44. That supports a large change's direction, and not its size. The other quantities are unchecked. Measured with Gd alone, in other stacks: about −0.35 V from a cap of unknown dose, though +0.11 V without the gate's silicon overlayer (Caraveo-Frescas et al., Applied Physics Letters, 2012). No measured shift was compared for P.", "limits": "There is no silicon channel, gate metal or fixed charge, and the layer was put at the interface by hand. The potentials have no explicit long-range electrostatics. PET-MAD's energies favour large dipoles more than r²SCAN's do, so it probably exaggerates differences between layers. The slab's free faces can set its gap. The melt's height is fixed by an assumed volume for each oxide, which the added thickness mostly repeats.", "note": "This is one small glass. Its step scatters from glass to glass by 0.6 to 1.2 V, depending on the layer, so only the mean of many is a prediction. A state's shares are of its weight inside VASP's PAW spheres, and another division would give other shares.", "zero_of_the_shifts": "The blank only adds HfO₂ to HfO₂, which should shift nothing, yet its vacuum step lies 0.26 ± 0.05 V from that of the stack with no layer, for an unknown cause. So the zero of these shifts is unsure by about that much, and those from the blank were mostly more negative than the measured ones.", "threshold_shift_of_all_cells_V": {"mean": -0.364, "standard_error": 0.089, "cells": 127, "mean_from_the_stack_with_no_layer": -0.092}, "r2SCAN": {"vacuum_step_hafnia_less_silica_eV": -0.285, "slab_gap_eV": 3.061, "highest_filled_state_shares": {"Si": 0.02, "O": 0.98, "Hf": 0.0, "P": 0.0, "Gd": 0.0}, "lowest_empty_state_shares": {"Si": 0.4, "O": 0.55, "Hf": 0.03, "P": 0.0, "Gd": 0.03}, "threshold_shift_V": -1.224, "largest_force_left_eV_per_angstrom": 0.741, "dopants": {"Gd": {"effective_coordination_number": 5.24, "oxygen_bond_angstrom": 2.292, "share_of_its_oxygens_on_Si": 0.26, "share_of_its_oxygens_on_Hf": 0.58}, "P": {"effective_coordination_number": 3.93, "oxygen_bond_angstrom": 1.532, "share_of_its_oxygens_on_Si": 0.13, "share_of_its_oxygens_on_Hf": 0.47}}, "Si_O_Si_bridges": 43, "oxygens_on_one_Si": 9, "O_O_bonds": 0}, "structure_from_the_learned_potentials": {"cell_angstrom": [10.5, 10.5, 30.0], "elements": "Si O O O O O O Si O Si O O Si O Si Si O O O O O O O Si O Si Si Si O Si O O Si O Si O O O Si Si O O O O O O Si Si O O O O O O Si Si O O O O O Si Si O O O O Si O Si O Si O Hf Hf O Hf Hf Hf O O Hf Hf O O Hf Hf O Hf O O O O O O O Hf O Hf Hf O O O Hf O O O O O O Hf O O Hf O O O Hf O O O Hf O O O Hf O Hf O O O O O O O Hf Hf O Hf Hf O O O O P Gd Gd O O O P O O O O P O Gd O O O O O P O O O Gd", "tags": "000101010101000101100110101010011100000101101001111000110010110010111110122221212221221211212122211112212211221111111222222112211121212112212111111111111111111111111111", "positions_angstrom": [[4.192, 7.309, 6.441], [10.113, 2.678, 7.117], [5.676, 0.878, 5.319], [4.232, 8.204, 12.722], [7.445, 2.252, 6.824], [4.191, 0.109, 11.62], [2.158, 2.069, 6.595], [2.467, 2.344, 9.884], [2.629, 6.923, 6.213], [2.942, 2.097, 15.094], [1.363, 6.406, 8.541], [1.621, 9.166, 12.728], [7.486, 5.762, 8.775], [6.693, 7.176, 8.662], [5.198, 10.013, 6.138], [8.892, 9.203, 10.43], [8.448, 8.192, 6.574], [7.48, 5.435, 10.349], [8.232, 7.877, 11.02], [10.499, 6.681, 6.174], [5.989, 3.708, 5.451], [3.925, 2.601, 10.538], [2.739, 8.604, 10.366], [3.377, 1.341, 7.391], [0.018, 9.021, 10.513], [1.363, 6.176, 6.914], [1.169, 2.729, 12.702], [5.959, 2.256, 6.201], [6.258, 1.341, 10.309], [1.162, 3.162, 7.277], [6.44, 9.789, 7.159], [9.75, 6.033, 14.729], [2.412, 6.83, 9.8], [1.411, 6.822, 11.092], [8.837, 1.728, 7.421], [5.156, 6.067, 6.081], [8.263, 9.516, 8.977], [6.666, 4.734, 7.821], [5.213, 7.354, 9.279], [8.829, 2.283, 13.108], [4.788, 8.552, 5.535], [3.106, 3.44, 15.947], [6.648, 6.609, 12.672], [4.737, 2.256, 7.301], [8.451, 0.038, 11.207], [1.644, 3.34, 8.832], [6.424, 5.077, 6.227], [7.872, 1.388, 10.466], [2.507, 2.39, 13.532], [5.473, 2.213, 12.757], [10.391, 1.836, 13.121], [8.926, 6.031, 8.092], [8.643, 1.626, 9.029], [3.774, 10.405, 6.807], [5.015, 1.659, 11.386], [7.841, 6.435, 11.626], [4.245, 7.67, 8.038], [7.83, 5.786, 5.726], [5.354, 8.56, 10.325], [1.404, 4.589, 6.59], [1.122, 9.108, 17.382], [1.282, 8.475, 11.366], [8.938, 6.659, 6.581], [8.978, 0.225, 6.809], [8.3, 2.482, 11.596], [2.813, 1.052, 8.888], [3.977, 6.315, 9.938], [9.768, 4.967, 13.435], [0.712, 4.3, 13.06], [4.17, 9.024, 11.32], [9.226, 5.849, 12.22], [8.029, 9.513, 7.367], [5.205, 8.878, 15.111], [9.537, 1.514, 24.255], [4.289, 9.348, 23.154], [0.79, 7.909, 24.678], [6.038, 1.513, 24.255], [2.359, 0.72, 20.433], [9.537, 6.764, 24.253], [7.678, 9.498, 20.954], [2.539, 8.231, 22.861], [7.786, 9.351, 23.157], [2.538, 6.761, 24.25], [4.346, 1.609, 20.54], [0.784, 5.468, 24.62], [0.788, 4.097, 23.152], [9.389, 5.448, 20.592], [7.783, 5.47, 24.627], [4.373, 8.405, 19.376], [0.627, 9.658, 21.067], [7.789, 2.663, 24.681], [7.708, 6.795, 20.766], [6.038, 2.983, 22.865], [2.58, 9.555, 19.452], [7.789, 7.912, 24.681], [4.287, 7.909, 24.68], [7.786, 4.1, 23.155], [7.093, 0.172, 16.107], [7.914, 8.216, 19.365], [6.022, 0.476, 20.573], [7.68, 1.529, 20.301], [2.538, 2.981, 22.86], [4.286, 2.66, 24.679], [5.531, 7.162, 14.288], [7.783, 0.221, 24.629], [9.526, 0.262, 22.67], [8.102, 1.225, 14.112], [1.52, 7.048, 20.282], [0.79, 2.659, 24.679], [2.533, 0.257, 22.668], [2.541, 5.444, 20.548], [4.258, 6.745, 20.5], [4.337, 4.232, 20.945], [4.207, 3.072, 19.058], [4.695, 5.771, 15.456], [0.612, 5.688, 17.266], [4.583, 9.455, 21.058], [0.788, 9.347, 23.153], [9.536, 8.235, 22.866], [6.033, 0.26, 22.669], [0.784, 0.218, 24.622], [4.288, 4.098, 23.152], [2.534, 5.506, 22.668], [5.238, 2.195, 17.527], [6.133, 7.386, 18.886], [6.038, 6.761, 24.254], [6.032, 5.51, 22.668], [6.032, 5.623, 20.404], [9.429, 0.899, 16.269], [5.796, 4.543, 18.659], [4.288, 0.218, 24.625], [0.488, 1.418, 19.877], [6.039, 8.234, 22.866], [4.285, 1.126, 15.106], [9.525, 5.51, 22.668], [5.249, 0.353, 16.744], [9.352, 0.523, 20.572], [9.537, 2.985, 22.866], [2.538, 1.512, 24.252], [0.671, 8.534, 19.384], [4.287, 5.467, 24.624], [9.623, 4.335, 18.907], [7.749, 4.359, 21.024], [0.764, 4.5, 21.06], [10.125, 4.566, 17.499], [2.73, 5.439, 16.595], [3.254, 9.726, 14.171], [8.906, 7.643, 16.591], [2.936, 4.64, 18.688], [7.239, 6.209, 15.322], [8.098, 1.262, 15.689], [1.857, 0.993, 15.592], [9.405, 9.726, 19.016], [0.109, 3.289, 16.879], [9.629, 7.142, 19.348], [2.49, 8.584, 16.891], [2.652, 1.798, 18.702], [6.235, 4.241, 16.521], [3.518, 9.721, 16.971], [7.573, 2.634, 16.095], [2.408, 7.992, 15.493], [3.034, 7.473, 17.848], [8.729, 5.074, 16.783], [8.683, 6.399, 15.841], [8.749, 3.768, 13.794], [5.688, 10.039, 18.733], [1.43, 2.359, 11.14], [0.75, 1.247, 17.406]]}, "structure_after_r2SCAN": {"cell_angstrom": [10.5, 10.5, 30.0], "elements": "Si O O O O O O Si O Si O O Si O Si Si O O O O O O O Si O Si Si Si O Si O O Si O Si O O O Si Si O O O O O O Si Si O O O O O O Si Si O O O O O Si Si O O O O Si O Si O Si O Hf Hf O Hf Hf Hf O O Hf Hf O O Hf Hf O Hf O O O O O O O Hf O Hf Hf O O O Hf O O O O O O Hf O O Hf O O O Hf O O O Hf O O O Hf O Hf O O O O O O O Hf Hf O Hf Hf O O O O P Gd Gd O O O P O O O O P O Gd O O O O O P O O O Gd", "tags": "000101010101000101100110101010011100000101101001111000110010110010111110122221212221221211212122211112212211221111111222222112211121212112212111111111111111111111111111", "positions_angstrom": [[4.192, 7.309, 6.441], [10.113, 2.678, 7.117], [5.676, 0.878, 5.319], [4.123, 8.113, 12.546], [7.445, 2.252, 6.824], [4.17, 0.135, 11.58], [2.158, 2.069, 6.595], [2.486, 2.362, 9.893], [2.629, 6.923, 6.213], [3.092, 1.736, 14.941], [1.363, 6.406, 8.541], [1.394, 9.178, 12.582], [7.486, 5.762, 8.775], [6.693, 7.176, 8.662], [5.198, 10.013, 6.138], [8.863, 9.15, 10.416], [8.448, 8.192, 6.574], [7.504, 5.385, 10.32], [8.18, 7.851, 11.053], [10.499, 6.681, 6.174], [5.989, 3.708, 5.451], [3.963, 2.607, 10.503], [2.694, 8.598, 10.27], [3.377, 1.341, 7.391], [-0.031, 8.883, 10.333], [1.363, 6.176, 6.914], [1.208, 2.778, 12.758], [5.959, 2.256, 6.201], [6.28, 1.313, 10.384], [1.162, 3.162, 7.277], [6.44, 9.789, 7.159], [9.409, 6.013, 14.69], [2.44, 6.82, 9.773], [1.445, 6.772, 11.066], [8.837, 1.728, 7.421], [5.156, 6.067, 6.081], [8.263, 9.516, 8.977], [6.666, 4.734, 7.821], [5.213, 7.354, 9.279], [8.87, 2.204, 13.06], [4.788, 8.552, 5.535], [3.591, 2.876, 16.013], [6.588, 6.428, 12.579], [4.737, 2.256, 7.301], [8.514, 0.014, 11.189], [1.644, 3.34, 8.832], [6.424, 5.077, 6.227], [7.895, 1.361, 10.466], [2.561, 2.517, 13.588], [5.426, 2.344, 12.773], [10.448, 1.831, 13.114], [8.926, 6.031, 8.092], [8.643, 1.626, 9.029], [3.774, 10.405, 6.807], [5.018, 1.686, 11.427], [7.842, 6.367, 11.6], [4.245, 7.67, 8.038], [7.83, 5.786, 5.726], [5.339, 8.615, 10.255], [1.404, 4.589, 6.59], [0.888, 8.354, 16.967], [1.217, 8.418, 11.237], [8.938, 6.659, 6.581], [8.978, 0.225, 6.809], [8.379, 2.471, 11.546], [2.813, 1.052, 8.888], [4.005, 6.309, 9.941], [9.684, 4.922, 13.442], [0.696, 4.324, 13.21], [4.139, 9.064, 11.233], [9.234, 5.774, 12.17], [8.029, 9.513, 7.367], [5.07, 8.354, 15.066], [9.302, 0.754, 23.805], [4.055, 8.587, 22.704], [0.556, 7.148, 24.228], [5.804, 0.752, 23.805], [2.172, 0.01, 20.042], [9.302, 6.003, 23.804], [7.437, 8.723, 20.527], [2.304, 7.471, 22.411], [7.552, 8.59, 22.707], [2.304, 6.0, 23.801], [4.148, 0.847, 20.099], [0.55, 4.708, 24.17], [0.554, 3.337, 22.702], [9.144, 4.647, 20.182], [7.548, 4.71, 24.177], [4.044, 7.538, 19.1], [0.444, 8.903, 20.64], [7.555, 1.902, 24.231], [7.515, 5.976, 20.308], [5.804, 2.223, 22.415], [2.39, 8.962, 18.934], [7.555, 7.152, 24.231], [4.053, 7.149, 24.23], [7.552, 3.34, 22.705], [6.977, -0.298, 15.664], [7.714, 7.418, 18.933], [5.792, -0.312, 20.11], [7.448, 0.736, 19.888], [2.304, 2.22, 22.41], [4.052, 1.899, 24.229], [5.279, 6.746, 14.065], [7.549, -0.539, 24.179], [9.292, -0.499, 22.22], [8.102, 1.039, 13.88], [1.761, 6.498, 19.562], [0.556, 1.899, 24.229], [2.299, -0.504, 22.219], [2.359, 4.743, 20.118], [4.111, 5.952, 20.287], [4.084, 3.457, 20.502], [4.017, 2.384, 18.649], [4.351, 5.321, 14.999], [0.395, 5.403, 17.017], [4.292, 8.735, 20.65], [0.554, 8.587, 22.703], [9.302, 7.475, 22.416], [5.799, -0.5, 22.219], [0.55, -0.542, 24.172], [4.053, 3.338, 22.702], [2.3, 4.746, 22.218], [5.158, 1.277, 17.403], [5.853, 6.607, 18.615], [5.804, 6.0, 23.804], [5.798, 4.749, 22.218], [5.827, 4.875, 19.989], [9.28, 0.459, 16.035], [5.538, 3.856, 18.21], [4.054, -0.542, 24.175], [0.25, 0.671, 19.495], [5.805, 7.474, 22.416], [4.293, 0.626, 14.816], [9.291, 4.75, 22.218], [5.176, -0.457, 16.468], [9.112, -0.265, 20.138], [9.303, 2.225, 22.416], [2.304, 0.751, 23.802], [0.474, 7.841, 18.939], [4.053, 4.707, 24.174], [9.599, 3.624, 18.438], [7.516, 3.554, 20.579], [0.558, 3.875, 20.624], [10.035, 4.164, 17.1], [2.475, 4.867, 16.206], [2.986, 9.405, 14.067], [8.289, 7.109, 16.747], [2.733, 4.04, 18.265], [6.903, 5.736, 15.181], [7.961, 0.845, 15.442], [1.831, 0.796, 15.313], [9.167, 8.946, 18.624], [0.204, 3.078, 16.264], [9.541, 6.419, 19.173], [2.295, 8.019, 16.46], [2.383, 1.288, 18.411], [5.814, 3.579, 16.041], [3.133, 9.305, 16.466], [7.424, 2.167, 15.936], [2.192, 7.48, 15.034], [3.049, 6.919, 17.263], [8.578, 4.611, 16.512], [8.287, 5.981, 15.781], [8.711, 3.673, 13.769], [5.458, 9.138, 18.324], [1.493, 2.462, 11.184], [0.596, 0.948, 17.116]]}, "run_times": ["melt and quench of 2 cells with the learned potential PET-MAD, 64 runs (168 atoms): 2,026 to 5,715 s each on 4 vCPUs (AMD EPYC, Intel Xeon).", "r²SCAN relaxation in VASP, 127 runs (168 atoms): 1,042 to 12,945 s each on 16 vCPUs (AMD EPYC, Intel Xeon).", "HSE06 single point in VASP, 4 runs (168 atoms): 2,112 to 3,821 s each on 16 vCPUs (AMD EPYC)."]}